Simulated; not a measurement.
{"formula": "Mn2CrGeSe6", "space_group": "R3", "property": "Bader charges", "method": {"name": "r²SCAN, with Bader's analysis of the density", "program": "our DFT code", "known_error": "In our tests on over 100 crystals, our DFT code's and VASP's mean charges of an element differed by 0.01 e in the median, and by about 0.3 e at most, in perchlorates, where our DFT code's match a calculation with all the electrons."}, "notes": ["A Bader charge is not an oxidation state: in a salt it's usually smaller, and in an alloy it also counts how the atoms share the space.", "Our own script averages the atoms' charges, and gives any maximum of the density on a bond between two like atoms of a non-metal or metalloid to those atoms.", "Electrons between the atoms, as in an electride, count as an atom's unless the density has a maximum there.", "The remaining notes are on the crystal's structure and ground state.", "Without a U, r²SCAN can turn an insulating sulfide or selenide with moments into a metal, as r²SCAN did GaV₄S₈ in our tests, though most such metals had no gap in HSE06 either.", "r²SCAN can give a metal moments that are too large, or that the real one lacks, and can choose the wrong order."], "structure": {"cell": {"a": 6.499, "c": 17.429}, "sites": [["Mn", "3a", 0, 0, 0], ["Mn", "3a", 0, 0, 0.4942], ["Cr", "3a", 0, 0, 0.6869], ["Ge", "3a", 0, 0, 0.1939], ["Se", "9b", -0.0014, 0.6844, 0.0898], ["Se", "9b", 0.0229, 0.3757, 0.2588]], "relaxed_in": "r²SCAN", "starting_structure": "a calculated one from the Alexandria database"}, "values": {"mean_charges_e": {"Mn": 1.18, "Cr": 1.24, "Ge": 0.86, "Se": -0.74}, "mean_basin_volumes_Å3": {"Mn": 11.3, "Cr": 11.0, "Ge": 16.0, "Se": 27.2}}, "ground_state": {"method": "r²SCAN", "program": "our DFT code", "energy_above_hull_meV_per_atom": 108, "magnetic_order": "ferromagnetic"}, "run_times": {"this_property": ["Our DFT code, r²SCAN single point with Bader charges (10 atoms, 432 k-points, spin-polarised): 65 s on 16 vCPUs (AMD EPYC)."]}}